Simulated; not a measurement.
{"formula": "LaCuMgFeO6", "space_group": "Pc", "property": "relaxed structure and formation energy", "method": {"name": "r²SCAN+U (U = 3 eV on Cu and 2.5 eV on Fe)", "program": "dft", "known_error": "On oxides, oxysalts and halides of mono- and divalent Cu in our tests, each left out of the fit of its elements' energies, it missed measured formation enthalpies by 0.02 eV per atom on average. Its competing phases and elements may have used one too. Put on one zero, their energies agreed within 0.13 meV per atom in nine of ten, but about one magnetic run in fifty ended in another state."}, "notes": ["A learned potential took the relaxation's first steps, and DFT finished it. No distortion of lower symmetry was looked for, except any that an order of spins or orbitals brings, so the crystal may be unstable against one.", "The hull is built from a list of measured and predicted phases of these elements, in the same method. Most of those were relaxed by a learned potential and then loosely by DFT, which in a few left the potential's cell as it was.", "The energies of the metals with a U, and of O₂, F₂ and Cl₂, each have a shift that is fitted to measured formation enthalpies.", "A label such as O1 counts that element's sites, in the structure's order.", "Our list of phases has no other structure of this formula, so none was compared.", "Its gap is called direct or indirect in the zone of the magnetic cell, which is twice as large as the crystal's primitive cell and folds its bands.", "In our tests on oxides, the gap in r²SCAN with a U missed measured ones by 0.5 eV on average, and was about as often too wide as too narrow.", "r²SCAN+U can choose the wrong magnetic order, or give one to a crystal that really has none."], "caution": "Some of these results are doubtful; see the notes after them.", "values": {"formation_energy_eV_per_atom": -2.055, "energy_above_hull_meV_per_atom": 141, "band_gap_eV": 0.33, "gap_is_direct": true, "least_direct_gap_eV": 0.33, "density_g_per_cm3": 5.66, "volume_Å3_per_atom": 11.11, "magnetic_order": "antiferromagnetic", "kind_of_order_is_decided_in_this_method": true, "net_moment_μB_per_formula_unit": 0.0, "dimensions_of_bonding": 3, "is_polar": true, "nearest_neighbours_Å": {"Fe–O": 1.81, "Cu–O": 1.82, "Mg–O": 2.07, "La–O": 2.32}, "neighbours": {"La": "10 O at 2.32 to 3.07 Å [2 more O at 3.30 to 3.40 Å]", "Cu": "6 O (4 at 1.82 to 1.89 and 2 at 2.34 to 2.56 Å) [CuO₆ octahedron, uneven bonds, angles 78 to 104°]", "Mg": "6 O at 2.07 to 2.22 Å [distorted MgO₆ trigonal prism]", "Fe": "6 O at 1.81 to 2.06 Å [FeO₆ octahedron, uneven bonds, angles 78 to 97°]", "O1 and O3": "1 Cu at 1.82 to 1.89 Å, 1 Fe at 1.96 to 2.00 Å, 1 Mg at 2.16 to 2.20 Å and 1 La at 2.37 to 2.44 Å", "O2": "1 Cu at 1.89 Å, 1 Fe at 2.06 Å, 1 Mg at 2.21 Å and 2 La at 2.54 and 2.79 Å", "O4": "1 Cu at 1.89 Å, 1 Fe at 2.01 Å, 1 Mg at 2.21 Å and 2 La at 2.50 and 3.02 Å", "O5": "1 Fe at 1.81 Å, 1 Mg at 2.22 Å, 2 La at 2.32 and 2.93 Å and 1 Cu at 2.34 Å", "O6": "1 Fe at 1.81 Å, 1 Mg at 2.07 Å, 1 La at 2.55 Å and 1 Cu at 2.56 Å"}, "shortest_distances_of_other_pairs_Å": {"Cu–Mg": 3.07, "Mg–Fe": 3.13, "La–Cu": 3.16, "La–Fe": 3.23, "La–Mg": 3.43, "Cu–Fe": 3.61}, "lowest_mixture_of_other_formulas": [{"formula": "LaFeO3", "space_group": "Pnma", "share_of_atoms": 0.5, "formation_energy_eV_per_atom": -2.848, "structure_is_from": "the Materials Project"}, {"formula": "CuO", "space_group": "C2/c", "share_of_atoms": 0.2, "formation_energy_eV_per_atom": -0.813, "structure_is_from": "the Materials Project"}, {"formula": "MgO", "space_group": "Fm-3m", "share_of_atoms": 0.2, "formation_energy_eV_per_atom": -3.047, "structure_is_from": "the Materials Project"}, {"formula": "O2", "share_of_atoms": 0.1}], "energy_above_that_mixture_meV_per_atom": 141}, "structure": {"cell": {"a": 5.143, "b": 5.309, "c": 9.453, "beta": 120.58}, "sites": [["La", "2a", 0, 0.2097, 0], ["Cu", "2a", 0.2459, 0.2439, 0.7507], ["Mg", "2a", 0.4321, 0.3075, 0.4881], ["Fe", "2a", 0.7248, 0.2604, 0.2486], ["O", "2a", 0.0445, 0.4775, 0.8132], ["O", "2a", 0.0978, 0.0453, 0.3038], ["O", "2a", 0.3949, 0.5008, 0.1833], ["O", "2a", 0.4608, 0.0467, 0.6779], ["O", "2a", 0.5896, 0.2958, 0.0316], ["O", "2a", 0.7957, 0.2382, 0.4566]], "relaxed_in": "r²SCAN+U (U = 3 eV on Cu and 2.5 eV on Fe)", "before_relaxation": {"source": "a calculated one from the Alexandria database", "space_group": "Pc", "cell": {"a": 5.208, "b": 5.385, "c": 9.465, "beta": 120.79}, "sites": [["La", "2a", 0, 0.2065, 0], ["Cu", "2a", 0.2441, 0.2465, 0.7504], ["Mg", "2a", 0.4343, 0.3076, 0.4885], ["Fe", "2a", 0.7258, 0.2577, 0.2485], ["O", "2a", 0.0415, 0.4778, 0.813], ["O", "2a", 0.099, 0.046, 0.3029], ["O", "2a", 0.3903, 0.4971, 0.1808], ["O", "2a", 0.4582, 0.0494, 0.6761], ["O", "2a", 0.5805, 0.2959, 0.0216], ["O", "2a", 0.8026, 0.2318, 0.4644]]}}, "notes_on_the_results": {"notes": ["Through its 10 O, La shares faces with 2 Cu, 1 Mg and 2 Fe, edges with 2 Cu, 2 Mg and 2 Fe, and corners with 8 La and 3 Mg. Through its 6 O, Cu shares faces with 2 La, edges with 2 La and 2 Mg, and corners with 2 Mg and 6 Fe. Through its 6 O, Mg shares a face with 1 La, edges with 2 La, 2 Cu and 2 Fe, and corners with 3 La, 2 Cu and 2 Fe. Through its 6 O, Fe shares faces with 2 La, edges with 2 La and 2 Mg, and corners with 6 Cu and 2 Mg.", "The formation energy is relative to double hcp La, Cu's fitted energy, hcp Mg, Fe's fitted energy and O₂'s fitted energy.", "Occupations of the d shells' natural orbitals, out of 1 for each spin, with U = 3 eV on Cu and 2.5 eV on Fe: Cu, majority 0.99 × 3, 0.97, 0.67 and minority 0.99 × 3, 0.98, 0.65; Fe, majority 1.00, 0.99 × 2, 0.96, 0.72 and minority 0.38, 0.29, 0.19, 0.18, 0.13.", "The electrons with a U may settle in several states, and this is the lowest that a search found in this cell."]}, "run_times": {"relaxation_and_ground_state": ["The learned potential PET-OMat, first guess at the structure, which DFT may not use (20 atoms): 21 s on 4 vCPUs (AMD EPYC).", "r²SCAN+U single point, 6 runs: from 28 s to 45 s (both of those: 20 atoms, 48 k-points, spin-polarised) on 4 vCPUs (AMD EPYC), summing to 3.8 min.", "r²SCAN+U single point, 22 runs (spin-polarised): from 18 s (20 atoms, 120 k-points, light settings) to 2.3 min (40 atoms, 200 k-points) on 16 vCPUs (AMD EPYC), summing to 14 min.", "r²SCAN+U search for the lowest filling of the orbitals, 2 runs (spin-polarised, light settings): 24 s (20 atoms, 12 k-points) and 43 s (40 atoms, 9 k-points) on 4 vCPUs (AMD EPYC).", "r²SCAN+U relaxation, 2 runs (spin-polarised): 65 s (40 atoms, 48 k-points, 5 steps) and 75 s (20 atoms, 180 k-points, 6 steps) on 16 vCPUs (AMD EPYC).", "r²SCAN+U single point with band energies, 3 runs (40 atoms, 200 k-points, spin-polarised): from 2.1 min (bands at 27 k-points) to 3.8 min (bands at 121 k-points) on 16 vCPUs (AMD EPYC), summing to 8.2 min.", "Together these used 6.9 vCPU-hours."]}}